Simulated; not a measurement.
{"formula": "SrAlGe", "space_group": "P-6m2", "property": "Raman spectrum", "method": {"name": "harmonic modes at Γ, from force constants by perturbation theory in r²SCAN", "program": "The DFT code, with our own scripts for the modes and their symmetries", "known_error": "In our tests on 8 metals, half of 23 measured Raman lines were met within 2.1%, but three were 13 to 15% off."}, "notes": ["Only a few kinds of bond are examined in naming a mode's motion, so it may also stretch others.", "The lines' areas aren't calculated.", "The k-points can move a metal's low modes far: in our tests a denser mesh raised one by half in one metal, and made a large imaginary one real in another.", "Wavevectors q are in the reciprocal axes of the conventional cell."], "caution": "Some of these results are doubtful; see the notes after them.", "values": {"lines_allowed_by_symmetry": 2, "strongest_line_cm-1": null, "strongest_line_percent_of_area": null, "strongest_line_efficiency_1e-9_per_cm_per_sr": null, "total_efficiency_1e-9_per_cm_per_sr": null, "lines": [{"frequency_cm-1": 129, "symmetry": "E′", "kinetic_energy_and_motion": "Sr 53%, Ge 38%"}, {"frequency_cm-1": 359, "symmetry": "E′", "kinetic_energy_and_motion": "Al 77%, Ge 23%; stretches Al–Ge"}], "optical_modes_by_where_symmetry_allows_them": {"infrared": "2A2″", "Raman and infrared": "2E′"}}, "structure": {"cell": {"a": 4.298, "c": 4.772}, "sites": [["Sr", "1a", 0, 0, 0], ["Al", "1d", "1/3", "2/3", 0.5], ["Ge", "1f", "2/3", "1/3", 0.5]], "relaxed_in": "r²SCAN", "starting_structure": "a calculated one from the Materials Project"}, "ground_state": {"method": "r²SCAN", "program": "dft", "energy_above_hull_meV_per_atom": 0, "magnetic_order": "none"}, "notes_on_the_results": {"notes": ["In r²SCAN the crystal has no gap, so any laser would be in resonance.", "Its harmonic spectrum, by frozen waves, leaves it unsettled whether any mode is imaginary. The lowest came out at 32i cm⁻¹ at q = (1/8, 1/8, 3/8)."]}, "run_times": {"this_property": ["r²SCAN DFPT Γ-point phonons with their ground state (3 atoms, 3,150 k-points): 89 s on 16 vCPUs (AMD EPYC)."]}}